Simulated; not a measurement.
{"formula": "TmH2", "space_group": "Fm-3m", "property": "electron–phonon coupling and superconductivity", "method": {"name": "Harmonic phonons and their coupling to the electrons by linear response in r²SCAN, without spin–orbit coupling, and then the isotropic Eliashberg equations, with an assumed μ* of 0.13, the conventional value (arXiv:cond-mat/9604124), which we take at the phonons' root mean square energy", "program": "our DFT code", "known_error": "In our tests on 39 superconductors it gave 0.3 to 5.5 times the measured transition temperature, and typically 1.3 times, on 20 its λ was typically 1.5 times the value inferred from experiment, and a few metals that hardly superconduct, or don't, got transitions of up to 12 K, but no crystal in those tests has 4f moments."}, "notes": ["The mesh of phonons stands for a supercell 14 Å wide. The electrons' smearing of 0.4 eV, with which the phonons were calculated, can hide a weak charge-density wave. For the sums over the Fermi surface, the phonons and their coupling were interpolated onto a much denser mesh.", "The 4f moments of Tm, which would break the pairs and could remove any transition, are left out.", "A transition temperature of zero means that none was found down to 0.1 K.", "The remaining notes are on the crystal's structure and ground state.", "Tm is calculated as trivalent, with its 4f electrons held in the core, so their moment and levels are left out. Its PAW file is pslibrary's, regenerated with an added f projector that was set by agreement with VASP."], "values": {"electron_phonon_coupling_lambda": 0.32, "lambda_by_the_element_that_moves": {"Tm": 0.24, "H": 0.08}, "three_lowest_branches_share_of_lambda_percent": 76, "most_strongly_coupled_share_of_the_zone_that_gives_half_of_lambda_percent": 34, "superconducting_temperature_without_4f_moments_K": 0.0, "superconducting_temperature_at_other_mu_star_without_4f_moments_K": {"0.10": 0.17, "0.16": 0}, "superconducting_temperature_anisotropic_without_4f_moments_K": 0.0, "sommerfeld_coefficient_with_phonon_enhancement_mJ_per_K2_per_mol_of_formula_units": 1.8, "states_of_both_spins_at_fermi_level_per_eV_per_atom": 0.19, "plasma_energy_eV": 5.1, "root_mean_square_fermi_speed_1e6_m_per_s": 0.75, "coupling_weighted_logarithmic_mean_phonon_energy_meV": 25, "coupling_weighted_root_mean_square_phonon_energy_meV": 68, "lambda_times_mean_square_phonon_energy_meV2": 1500, "phonon_energy_below_which_half_of_lambda_lies_meV": 15, "highest_phonon_energy_meV": 150}, "structure": {"cell": {"a": 5.06}, "sites": [["Tm", "4a", 0, 0, 0], ["H", "8c", 0.25, 0.25, 0.25]], "relaxed_in": "r²SCAN", "starting_structure": "a measured one from the Crystallography Open Database"}, "ground_state": {"method": "r²SCAN", "program": "our DFT code", "energy_above_hull_meV_per_atom": 0, "magnetic_order_without_4f_moments": "none"}, "notes_on_the_results": {"notes": ["With an eighth of the points on the mesh for the Fermi surface, λ comes out within 1%. The full mesh's density of states is within 3% of the converged one. The phonons' own mesh wasn't refined."]}, "run_times": {"this_property": ["Our DFT code, r²SCAN single point (3 atoms, 7×7×7 k-mesh): 4 s on 4 vCPUs (Intel Xeon).", "Our DFT code, r²SCAN relaxation, 2 runs (3 atoms, 2 steps): 6 s (11×11×11 k-mesh) and 9 s (19×19×19 k-mesh) on 4 vCPUs (Intel Xeon).", "Our DFT code, r²SCAN DFPT electron–phonon coupling with its ground state, Boltzmann resistivity and Eliashberg equations (3 atoms, 12×12×12 k-mesh, 4×4×4 q-mesh, 34×34×34 fine k- and q-mesh): 3.5 min on 16 vCPUs (Intel Xeon).", "Together these used 58 vCPU-minutes."]}}